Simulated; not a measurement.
{"formula": "Ca2IrZnN", "space_group": "P4/mmm", "property": "optical response and colour of a metal", "method": {"name": "r²SCAN", "program": "dft", "known_error": "In our tests on 21 metals, its reflectance near 633 nm missed the measured one by 4 percentage points in the median, but by 19 to 28 in copper, TiN and AuAl₂, and in an earlier test by 38 in VN."}, "notes": ["The spectrum is that of independent particles, without local fields or spin–orbit coupling. The free electrons' damping isn't calculated, but taken as 0.1 eV. The transitions between bands are smeared by 0.1 eV, and their lifetimes, which would smooth peaks and dips, are left out.", "The lowest plasmon is taken as the first energy at which ε₁ rises through zero with an ε₂ under 2, or under 5 if that zero is sharp. The strongest peak of energy loss can lie far higher. Over 8 eV ε₁ often grazes zero, so the plasmon can be many eV wide, and another zero could have counted. Its energy hasn't been tested against measurement."], "structure": {"cell": {"a": 4.998, "c": 3.776}, "sites": [["Ca", "2e", 0, 0.5, 0.5], ["Ir", "1a", 0, 0, 0], ["Zn", "1c", 0.5, 0.5, 0], ["N", "1b", 0, 0, 0.5]], "relaxed_in": "r²SCAN", "starting_structure": "a calculated one from the Alexandria database"}, "values": {"unscreened_plasma_energy_of_free_electrons_eV": 4.17, "least_unscreened_plasma_energy_over_polarisations_eV": 4.08, "polarisation_of_plasmon_and_onset": "none, as they are those of the mean ε", "lowest_plasmon_eV": 8.8, "interband_onset_eV": null, "reflectance_percent": {"450 nm": 51, "550 nm": 51, "633 nm": 50, "650 nm": 50}, "permittivity_at_633_nm": {"ε1": -7.7, "ε2": 12}, "interband_ε2": {"0.5 eV": 55, "0.75 eV": 48, "1 eV": 26, "1.25 eV": 23, "1.5 eV": 19, "2 eV": 11, "3 eV": 8.7, "5 eV": 3.4}, "plasmonic_quality_−ε1/ε2_at_633_nm": 0.67, "colour_CIELAB": {"L*": 76, "a*": 0, "b*": 0, "C*": 1}, "sunlight_absorbed_by_an_opaque_piece_percent": 42, "daylight_through_a_10_nm_film_percent": 37, "width_of_hyperbolic_range_eV": 0.0, "absorption_of_a_small_sphere_in_water_um2_per_um3": {"400 to 700 nm": 19, "700 to 1350 nm": 8.6}, "mean_interband_ε2_from_800_to_2500_nm": 34}, "ground_state": {"method": "r²SCAN", "program": "dft", "energy_above_hull_meV_per_atom": 100, "magnetic_order": "none"}, "notes_on_the_results": {"notes": ["A reflectance is a flat surface's at normal incidence, and the colour is that of its mirror reflection in daylight. They and ε are means over polarisations. The film is free-standing, and the sunlight is AM1.5G. The sphere is far smaller than the wavelength, and a value for a range is a mean over photon energy.", "The crystal is so anisotropic that the film is calculated from the whole tensor of ε, and not from its mean. The film's value is the daylight that passes through flat grains which are much wider than the wavelength, averaged over all their orientations, for unpolarised light that falls face on. A single crystal 10 nm thick would pass 34 to 47%, depending on its orientation. A film whose grains are far smaller than its thickness would pass 37%, by Bruggeman's effective medium. We haven't tested either model of the grains against a measured film, and grains of a size between them can give a value outside both.", "The free electrons' plasma energy is 4.17 eV (4.2 across c and 4.1 along c). The mean ε₁ first rises through zero at 4.84 eV, but with an ε₂ of 3.4 that is too damped to count as a plasmon. With such a loss a zero counts only if its width is under a fifth of its energy, and this one's width is 3.27 eV. The lowest zero that is sharp, or has little loss, is the plasmon at 8.80 eV.", "Up to 8 eV, the mean ε₂ of the transitions between bands has local peaks of 64 at 0.6 eV and 4.6 at 5.7 eV. It is already over 1 at 0.3 eV, the lowest energy that is looked at, so no onset is given. A clear window, in which it stays under 1 just above the plasmon, is looked for only where the plasmon lies under 5 eV.", "At 633 nm, by axis, ε is 1.3 + 7.6i across c and −26 + 19i along c. Depending on the polarisation, it reflects 34% across c and 81% along c, a contrast of 46 points by the unrounded values.", "Between 0.5 and 5 eV, a small sphere of it in water absorbs with its most prominent peak at 3.96 eV, where its cross-section for each volume is 86 μm² per μm³ and ε is −1.9 + 2.3i for the polarisation that absorbs most. The sphere's plasmon needs ε₁ near −3.5 and a small ε₂.", "From 1.86 eV to 3.22 eV, ε₁ is negative for one polarisation and positive for another, and that is the widest of several such stretches. But to count as hyperbolic it has to be larger in size than ε₂ in both, and no such range is 0.05 eV wide. Within that stretch it comes nearest at 2.44 eV, where ε is 3.3 + 8.6i across c and −14 + 5.6i along c."]}, "run_times": {"this_property": ["r²SCAN single point with independent-particle optics (5 atoms, 576 k-points, 288-point k-mesh for the optics, 72 bands, k·p interpolation between the k-points): 39 s on 4 vCPUs (AMD EPYC)."]}}